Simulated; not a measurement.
{"formula": "MoSe2", "space_group": "P-6m2", "property": "second-order optical susceptibility", "method": {"name": "r²SCAN perturbation theory to third order, for the electrons at low frequency with the ions held, on the structure from r²SCAN+rVV10", "program": "The DFT code, with our own scripts for the figures over directions", "known_error": "In our tests on CdTe, ZnGeP₂, GaAs and ZnO, whose gaps in r²SCAN are under 1.5 eV, the largest entries were 1.2, 1.2, 1.35 and 3.2 times those measured with infrared light (ZnO's by Zu et al., arXiv:2304.14532), and a smaller entry was far rougher."}, "notes": ["The response has local fields but no excitons, and keeps r²SCAN's own gap, which is about 1.2 eV on its k-mesh, though a mesh can miss the band edges.", "d is half of χ⁽²⁾, in Voigt's notation with x along a and z along c. Symmetry, and Kleinman's at low frequency, gives the entries that aren't listed, and all change sign in the inverted crystal.", "A powder's d is Kurtz and Perry's root mean square over orientations, which ignores phase matching. The largest d is a size, without its sign.", "A direction in square brackets is a lattice vector's."], "caution": "The crystal's structure or ground state is in some doubt; see the notes after the results.", "values": {"powder_d_pm_per_V": 1.07, "largest_d_with_pump_and_harmonic_polarised_alike_pm_per_V": 1.55, "light_polarised_for_that_d": "along [1 −1 0]", "d_pm_per_V": {"d22": -1.55}, "refractive_indices_for_light_polarised": {"across c": 3.931, "along c": 2.409}, "miller_ratio_pm_per_V": 0.001}, "measured": ["Measured on MoSe2 (layered, uniaxial, P63/mmc): refractive index 4.21 (at 1550 nm, in the basal plane, spectroscopic ellipsometry).", "Measured on MoSe2 (P63/mmc): refractive index 4.22.", "Measured on MoSe2 (2H, P63/mmc): refractive index 4.22 (single crystal, in the basal plane, 77 K, long-wavelength limit, n-type).", "Measured on MoSe2 (2H, P63/mmc): refractive index 4.83 (at 750 nm, Kramers-Kronig reflectivity)."], "structure": {"cell": {"a": 3.304, "c": 20.25}, "sites": [["Mo", "1a", 0, 0, 0], ["Mo", "2h", "1/3", "2/3", 0.3233], ["Se", "2g", 0, 0, 0.2414], ["Se", "2g", 0, 0, 0.4051], ["Se", "2h", "1/3", "2/3", 0.0819]], "relaxed_in": "r²SCAN+rVV10", "starting_structure": "a calculated one from the Alexandria database"}, "ground_state": {"method": "r²SCAN+rVV10", "program": "dft", "energy_above_hull_meV_per_atom": 8, "magnetic_order": "none"}, "notes_on_the_results": {"notes": ["Miller's ratio is the powder's d over the cube of the mean linear susceptibility. The run bounds its own numerical error at 0.01 pm/V in an entry of d.", "The remaining notes are on the crystal's structure and ground state.", "In a separate calculation of its elastic constants at 0 K, a strain lowered the structure's energy, so it came out mechanically unstable. These values are for it undistorted.", "The crystal lies 8 meV per atom above another structure of this formula, one from the Materials Project in space group R3m.", "At its size, the gap in r²SCAN+rVV10 is typically 20 to 40% too narrow, by our tests, and can be under half the real one."]}, "run_times": {"this_property": ["r²SCAN DFPT Raman tensors and χ⁽²⁾ with their ground state (9 atoms, 98 k-points, 200-point k-mesh for the density and further k-points of its own for the field's response): 2.5 min on 16 vCPUs (AMD EPYC)."]}}